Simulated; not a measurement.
{"formula": "Sr2U3S8", "space_group": "C2/m", "property": "relaxed structure and formation energy", "method": {"name": "r²SCAN+rVV10", "program": "dft", "known_error": "On compounds of Pa to Cm in our tests, with or without rVV10, it missed over 50 measured formation enthalpies by 0.07 to 0.08 eV per atom and 147 volumes by 2.2% on average. Its competing phases and elements may have used any of our builds. Put on one zero, their energies agreed within 0.13 meV per atom in nine of ten, but about one magnetic run in fifty ended in another state."}, "notes": ["A learned potential took the relaxation's first steps, and DFT finished it. No distortion of lower symmetry was looked for, except any that an order of spins or orbitals brings, so the crystal may be unstable against one.", "The values with spin–orbit coupling rest on a further run, with no atom moved and the spins started along c. All the others leave it out. With Pa to Cm we haven't tested the coupling's effect on the formation energy against measurement, and it can differ much between functionals and between programs.", "The hull is built from a list of measured and predicted phases of these elements, in the same method. Most of those were relaxed by a learned potential and then loosely by DFT, which in a few left the potential's cell as it was.", "In our tests the cohesive energies of Th to Cm missed by up to 1 eV per atom.", "A label such as U1 counts that element's sites, in the structure's order.", "Our list of phases has no other structure of this formula, so none was compared.", "A partly filled 5f shell has several states in r²SCAN, and a calculation can end in one that is up to 0.1 eV per atom above the lowest, with another gap and another ranking of the magnetic orders.", "The moments on uranium are the spins alone, without the orbital moment, which opposes the spin and is usually as large or larger. The real moments on uranium, and their order, may be quite different, or they may vanish.", "Uranium has no stable isotope, so this crystal is radioactive.", "r²SCAN+rVV10 can give a metal moments that are too large, or that the real one lacks, and can choose the wrong order."], "caution": "Some of these results are doubtful; see the notes after them.", "values": {"formation_energy_eV_per_atom": -1.954, "energy_above_hull_meV_per_atom": 98, "cohesive_energy_eV_per_atom": 5.53, "band_gap_eV": 0.0, "states_at_fermi_level_per_eV_per_atom": 0.3, "unenhanced_sommerfeld_coefficient_mJ_per_K2_per_mol_of_atoms": 0.71, "density_g_per_cm3": 5.07, "volume_Å3_per_atom": 28.85, "magnetic_order": "ferromagnetic", "kind_of_order_is_decided_in_this_method": false, "net_moment_μB_per_formula_unit": 6.0, "formation_energy_with_spin_orbit_eV_per_atom": -1.96, "band_gap_with_spin_orbit_eV": 0.0, "states_at_fermi_level_with_spin_orbit_per_eV_per_atom": 0.33, "dimensions_of_bonding": 3, "is_polar": false, "nearest_neighbours_Å": {"U–S": 2.65, "Sr–S": 2.96}, "neighbours": {"Sr": "6 S at 2.96 to 3.08 Å [SrS₆ trigonal prism]", "U1": "6 S (4 at 2.68 and 2 at 2.74 Å) [US₆ octahedron, angles 84 to 96°]", "U2": "6 S (2 at 2.65, 2 at 2.69 and 2 at 2.77 Å) [US₆ octahedron, angles 81 to 98°]", "S1": "3 U (1 at 2.74 and 2 at 2.77 Å) and 1 Sr at 3.08 Å", "S2": "2 U at 2.65 Å (96° apart) and 1 Sr at 2.97 Å", "S3": "2 U at 2.68 and 2.69 Å and 2 Sr at 2.96 and 3.05 Å"}, "shortest_distances_of_other_pairs_Å": {"U–U": 3.93}, "lowest_mixture_of_other_formulas": [{"formula": "SrU2S5", "space_group": "P2_1/c", "share_of_atoms": 0.923, "formation_energy_eV_per_atom": -2.016, "structure_is_from": "the Materials Project"}, {"formula": "SrS", "space_group": "Fm-3m", "share_of_atoms": 0.077, "formation_energy_eV_per_atom": -2.489, "structure_is_from": "the Materials Project"}], "energy_above_that_mixture_meV_per_atom": 98}, "structure": {"cell": {"a": 14.219, "b": 8.151, "c": 6.903, "beta": 110.35}, "sites": [["Sr", "4i", 0.2732, 0, 0.844], ["U", "2a", 0, 0, 0], ["U", "4h", 0, 0.259, 0.5], ["S", "4i", 0.1062, 0, 0.4152], ["S", "4i", 0.3874, 0, 0.5559], ["S", "8j", 0.1133, 0.2252, 0.9011]], "relaxed_in": "r²SCAN+rVV10", "before_relaxation": {"source": "a calculated one from the Alexandria database", "space_group": "C2/m", "cell": {"a": 14.362, "b": 8.127, "c": 6.868, "beta": 109.62}, "sites": [["Sr", "4i", 0.2715, 0, 0.8414], ["U", "2a", 0, 0, 0], ["U", "4h", 0, 0.2569, 0.5], ["S", "4i", 0.1047, 0, 0.411], ["S", "4i", 0.3882, 0, 0.5535], ["S", "8j", 0.1126, 0.2256, 0.9009]]}}, "notes_on_the_results": {"notes": ["The states at the Fermi level are averaged over about 0.1 eV. Its bands overlap so little that this average may be what gives it most of them, so they and the Sommerfeld coefficient are only rough.", "Through its 6 S, Sr shares edges with 2 Sr and 3 U, and corners with 7 U. Through its 6 S, U1 shares edges with 2 Sr and 4 U, and corners with 6 Sr. Through its 6 S, U2 shares edges with 2 Sr and 4 U, and corners with 4 Sr.", "The formation energy is relative to fcc Sr (ferromagnetic in r²SCAN+rVV10, unlike the real metal; the moments lower that metal by about 8 meV per Sr atom), α-U and orthorhombic S₈.", "The magnetic order is undecided, since the lowest states are too close to rank with confidence.", "Any gap is under 0.05 eV, as the valence and conduction bands touch or nearly do. They are at most 0.01 eV apart. r²SCAN puts the filled 5f levels of uranium too high and the empty ones too low, which can close a gap, and then makes its magnetic order unreliable."]}, "run_times": {"relaxation_and_ground_state": ["The learned potential PET-OMat, first guess at the structure, which DFT may not use (13 atoms): 8 s on 4 vCPUs (Intel Xeon).", "r²SCAN+rVV10 single point (13 atoms, 30 k-points, spin-polarised): 42 s on 4 vCPUs (Intel Xeon).", "r²SCAN+rVV10 single point, 22 runs: from 8 s (13 atoms, 100 k-points, light settings) to 2.8 min (52 atoms, 64 k-points, spin-polarised) on 16 vCPUs (Intel Xeon), summing to 21 min.", "r²SCAN+rVV10 relaxation, 2 runs (spin-polarised): 9.5 min (13 atoms, 120 k-points, 8 steps) and 32 min (52 atoms, 18 k-points, 7 steps) on 16 vCPUs (Intel Xeon).", "r²SCAN+rVV10 single point with band energies, 2 runs (13 atoms, 256 k-points, spin-polarised): 50 s (bands at 20 k-points) and 1.8 min (bands at 150 k-points) on 16 vCPUs (Intel Xeon).", "r²SCAN+rVV10 single point with density of states (13 atoms, 60 k-points, 480-point k-mesh for the density of states, spin-polarised): 27 s on 16 vCPUs (Intel Xeon).", "r²SCAN+rVV10+SOC single point with density of states (13 atoms, 60 k-points, 480-point k-mesh for the density of states): 11 min on 16 vCPUs (Intel Xeon).", "Together these used 20 vCPU-hours."]}}